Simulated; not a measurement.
{"formula": "Hf3Pt12Zn", "space_group": "P4/mmm", "property": "electric field gradients and quadrupole couplings", "method": {"name": "r²SCAN", "program": "dft", "known_error": "These runs use's own PAW data, which differ from the ground state's."}, "notes": ["The gradients are for atoms at rest. Vzz is the tensor's principal value of largest size. A coupling is the size of eQVzz/h, for the isotope's tabulated quadrupole moment Q (Stone, IAEA, INDC(NDS)-0833, 2021). A site's number counts its element's sites in the structure's order.", "Spin–orbit coupling is left out, which can move the gradients at and beside Hf and Pt. In our tests it moved some heavy elements' by next to nothing, and Bi's in Bi₂Se₃ by over half."], "caution": "Some of these results are doubtful; see the notes after them.", "values": {"sites": {"Hf1": {"Vzz_1e21_V_per_m2": null}, "Hf2": {"Vzz_1e21_V_per_m2": null}, "Pt1": {"Vzz_1e21_V_per_m2": -9.52, "asymmetry": 0.0, "Vzz_axis": "along c"}, "Pt2": {"Vzz_1e21_V_per_m2": -3.12, "asymmetry": 0.0, "Vzz_axis": "along c"}, "Pt3": {"Vzz_1e21_V_per_m2": -8.89, "asymmetry": 0.0, "Vzz_axis": "along c"}, "Pt4": {"Vzz_1e21_V_per_m2": -7.58, "asymmetry": 0.02, "Vzz_axis": "at right angles to c"}, "Pt5": {"Vzz_1e21_V_per_m2": -8.05, "asymmetry": 0.16, "Vzz_axis": "at right angles to c"}, "Zn": {"Vzz_1e21_V_per_m2": 0.47, "asymmetry": 0.0, "isotope": "67Zn", "quadrupole_coupling_size_MHz": 1.39, "highest_NQR_line_MHz": 0.417}}}, "structure": {"cell": {"a": 3.989, "c": 15.84}, "sites": [["Hf", "1a", 0, 0, 0], ["Hf", "2g", 0, 0, 0.2572], ["Pt", "1c", 0.5, 0.5, 0], ["Pt", "1d", 0.5, 0.5, 0.5], ["Pt", "2h", 0.5, 0.5, 0.2522], ["Pt", "4i", 0, 0.5, 0.1265], ["Pt", "4i", 0, 0.5, 0.3786], ["Zn", "1b", 0, 0, 0.5]], "relaxed_in": "r²SCAN", "starting_structure": "a calculated one from the Alexandria database"}, "ground_state": {"method": "r²SCAN", "program": "dft", "energy_above_hull_meV_per_atom": 0, "magnetic_order": "none"}, "notes_on_the_results": {"notes": ["In 10²¹ V/m², Vzz comes out as −0.53 (asymmetry 0.00) at Hf1 and −0.65 (asymmetry 0.00) at Hf2. That isn't given as a value, since it changes much with the k-points.", "At Pt2, a coarser mesh of k-points changes the gradient by 22%.", "By Löwdin's projections in the DFT code, Pt1's d orbitals hold 8.97 electrons, and dxy + dx²−y² − (dxz + dyz)/2 − dz² is −0.01, with z along the axis of Vzz; Pt3's d orbitals hold 8.97 electrons, and dxy + dx²−y² − (dxz + dyz)/2 − dz² is 0.00, with z along the axis of Vzz; Pt5's d orbitals hold 9.01 electrons, and dxy + dx²−y² − (dxz + dyz)/2 − dz² is +0.06, with z along the axis of Vzz. These counts move charge from anions to cations, so they compare only between sites with like neighbours, and to about 0.03 electron. A positive imbalance makes Vzz more positive, but uneven p orbitals, which aren't counted, often outweigh it.", "The gradient at Pt1, Pt2, Pt3, Pt4 and Pt5 is what is left of large parts that cancel.", "At Zn, a coarser mesh of k-points may change the gradient by up to a quarter, or by 0.04 × 10²¹ V/m² where it is small.", "We haven't compared a gradient at Pt1, Pt2, Pt3, Pt4 and Pt5 with measurement, so the known error doesn't cover it."]}, "run_times": {"this_property": ["r²SCAN single point with electric field gradients (16 atoms, 726 k-points): 63 s on 4 vCPUs (Intel Xeon).", "r²SCAN single point with electric field gradients on a coarser k-mesh as a check (16 atoms, 392 k-points): 1.9 min on 4 vCPUs (Intel Xeon).", "r²SCAN single point (16 atoms, 864 k-points): 31 s on 16 vCPUs (AMD EPYC).", "Together these used 20 vCPU-minutes."]}}